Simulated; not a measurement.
{"formula": "AuAlS2", "space_group": "C2/c", "property": "effective masses", "method": {"name": "r²SCAN+rVV10 without spin–orbit coupling or phonons, as the bare bands' conductivity masses, averaged over each edge's carriers at 300 K", "program": "The DFT code and BoltzTraP2 26.3.1", "known_error": "In our tests against HSE06 with spin–orbit coupling, r²SCAN's mean masses were 8% off for the electrons of 12 semiconductors and 13% off for the holes of nine, which were mostly too light."}, "notes": ["A carrier's mass is the harmonic mean over directions.", "The distance to the next band is the least at one k-point, among the states within 0.1 eV of the edge.", "Spin–orbit coupling on its heavy atoms can change the masses markedly.", "Coordinates of k are in the reciprocal axes of the conventional cell.", "The remaining notes are on the crystal's structure and ground state.", "The gap in r²SCAN+rVV10 is typically 20 to 30% too narrow, by our tests.", "With spin–orbit coupling a gap in r²SCAN+rVV10 is usually too narrow, so it needn't be nearer the real one than the gap without."], "values": {"electron_mass_mₑ": 0.81, "electron_masses_by_direction_mₑ": {"at 19° from a": 0.55, "at 19° from the normal to the ab plane": 0.8, "along b": 1.6}, "electron_mass_within_layers_mₑ": 0.66, "electron_density_of_states_mass_mₑ": 2.6, "effective_density_of_conduction_states_at_300_K_per_cm3": 1e+20, "conduction_bottom_at": "near k = (0.34, 0.98, −0.24)", "distance_to_the_next_conduction_band_eV": 0.0, "hole_mass_mₑ": 1.0, "hole_masses_by_direction_mₑ": {"at 12° from c": 0.73, "at 12° from the normal to the bc plane": 1.1, "along b": 1.5}, "hole_mass_within_layers_mₑ": 0.89, "hole_density_of_states_mass_mₑ": 1.7, "effective_density_of_valence_states_at_300_K_per_cm3": 5.5e+19, "valence_top_at": "near k = (0.52, 0.02, 0.1)", "distance_to_the_next_valence_band_eV": 0.59}, "structure": {"cell": {"a": 7.744, "b": 10.237, "c": 5.894, "beta": 120.46}, "sites": [["Au", "4e", 0, 0.0834, 0.25], ["Al", "4e", 0, 0.4859, 0.25], ["S", "8f", 0.1714, 0.3758, 0.6325]], "relaxed_in": "r²SCAN+rVV10", "starting_structure": "a calculated one from the Alexandria database"}, "ground_state": {"method": "r²SCAN+rVV10", "program": "dft", "energy_above_hull_meV_per_atom": 159, "magnetic_order": "none"}, "notes_on_the_results": {"notes": ["The remaining notes are on the crystal's structure and ground state.", "The crystal's relaxation began in space group P-1 with 8 atoms in the primitive cell, and ended within 0.03 Å of the higher symmetry of space group C2/c.", "The crystal lies 159 meV per atom above another structure of this formula, one from OQMD in space group R-3m."]}, "run_times": {"this_property": ["r²SCAN+rVV10 single point with band energies, 5 runs (8 atoms, 48 k-points): from 6 s (bands at 148 k-points) to 15 s (bands at 281 k-points) on 16 vCPUs, summing to 47 s.", "r²SCAN+rVV10 single point with band energies (8 atoms, 48 k-points, bands at 2 k-points): 5 s on 4 vCPUs (AMD EPYC).", "BoltzTraP2, band interpolation and Boltzmann transport (8 atoms, 3 bands, 647 irreducible k-points): 14 s on 4 vCPUs (AMD EPYC).", "Together these used 14 vCPU-minutes."]}}